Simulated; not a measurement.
{"formula": "Mo2Se3S", "space_group": "P-6m2", "property": "electronic permittivity and Born charges", "method": {"name": "HSE06 perturbation theory, with the ions held, on the structure from r²SCAN+rVV10", "program": "dft", "known_error": "In our tests of HSE06 on 19 crystals without moments, the electronic permittivity was typically 2% from the measured one, and at worst 35% too low."}, "notes": ["Those differ slightly, which adds to the error of any difference between the runs, and can by itself fail a check.", "The indices and the reflectance, at normal incidence, hold well below the gap and above the vibrations, and the polarisability is by Clausius and Mossotti's relation. A single permittivity is a mean over directions, and the single index and the reflectance follow from the mean electronic permittivity. The principal indices are listed lowest first, and the birefringence is their spread.", "Tensors have x along a and y in the plane of a and b, and a Born tensor is that of the atom at its site's listed position, with a row for each direction of the field. An element's sites are numbered in the structure's order.", "The structure's stability wasn't tested in HSE06."], "caution": "Some of these results are doubtful; see the notes after them.", "values": {"electronic_permittivity": 12.3, "refractive_index": 3.51, "principal_refractive_indices": [2.494, 3.921, 3.921], "birefringence": 1.427, "reflectance_below_the_gap": 0.31, "electronic_polarisability_Å3_per_formula_unit": 22.6, "electronic_permittivity_tensor": [[15.4, 0, 0], [0, 15.4, 0], [0, 0, 6.22]], "born_charges_e": [{"site": "Mo1", "mean": -0.83, "tensor": [[-0.92, 0, 0], [0, -0.92, 0], [0, 0, -0.65]]}, {"site": "Mo2", "mean": -1.45, "tensor": [[-1.82, 0, 0], [0, -1.82, 0], [0, 0, -0.71]]}, {"site": "Mo3", "mean": -1.45, "tensor": [[-1.83, 0, 0], [0, -1.83, 0], [0, 0, -0.71]]}, {"site": "Se1", "mean": 0.72, "tensor": [[0.91, 0, 0], [0, 0.91, 0], [0, 0, 0.32]]}, {"site": "Se2", "mean": 0.73, "tensor": [[0.91, 0, 0], [0, 0.91, 0], [0, 0, 0.36]]}, {"site": "Se3", "mean": 0.73, "tensor": [[0.91, 0, 0], [0, 0.91, 0], [0, 0, 0.35]]}, {"site": "S", "mean": 0.42, "tensor": [[0.46, 0, 0], [0, 0.46, 0], [0, 0, 0.35]]}]}, "structure": {"cell": {"a": 3.27, "c": 25.868}, "sites": [["Mo", "1a", 0, 0, 0], ["Mo", "1b", 0, 0, 0.5], ["Mo", "2h", "1/3", "2/3", 0.2456], ["Se", "2g", 0, 0, 0.1811], ["Se", "2g", 0, 0, 0.3102], ["Se", "2h", "1/3", "2/3", 0.4355], ["S", "2h", "1/3", "2/3", 0.059]], "relaxed_in": "r²SCAN+rVV10", "starting_structure": "a calculated one from the Alexandria database"}, "ground_state": {"method": "r²SCAN+rVV10", "program": "dft", "energy_above_hull_meV_per_atom": 9, "magnetic_order": "none"}, "notes_on_the_results": {"notes": ["The field's k-mesh was a little too coarse. So HSE06's response is corrected by two thirds of the change that r²SCAN shows from that mesh to a converged one, since HSE06's electronic permittivity changed by about that share in our tests. Uncorrected, the mean electronic permittivity is 12.20.", "Where the gap without exact exchange is narrow or closed, as it is here, HSE06's electronic permittivity can be far off.", "The remaining notes are on the crystal's structure and ground state.", "The crystal's relaxation began in space group P3m1 with 12 atoms in the primitive cell, and ended within 0.03 Å of the higher symmetry of space group P-6m2.", "In r²SCAN+rVV10, a gap as narrow as this crystal's is often half the real one, or less."]}, "run_times": {"this_property": ["HSE06 single point (12 atoms, 49 k-points): 30 s on 16 vCPUs (AMD EPYC).", "HSE06 DFPT permittivity and Born charges with their ground state (12 atoms, 49 k-points): 5.9 min on 32 vCPUs (AMD EPYC).", "r²SCAN DFPT permittivity and Born charges with their ground state (12 atoms, 49 k-points): 2.4 min on 4 vCPUs (AMD EPYC).", "r²SCAN DFPT permittivity and Born charges with their ground state (12 atoms, 288 k-points, further k-points of its own for the field's response): 52 s on 16 vCPUs (AMD EPYC).", "Together these used 3.7 vCPU-hours."]}}